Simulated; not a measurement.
{"formula": "TaIrAu", "space_group": "Imm2", "property": "Mössbauer parameters", "of": {"nucleus": "197Au"}, "method": {"name": "r²SCAN", "program": "dft", "known_error": "Those of linear gold(I) were 11 to 38% too small, and those of square-planar gold(III) up to 1.9 mm/s off, most of all where the measured one is near zero."}, "notes": ["Spin–orbit coupling is left out, which can move the gradients at and beside Ta, Ir and Au. In our tests it moved some heavy elements' by next to nothing, and Bi's in Bi₂Se₃ by over half.", "The line was fitted to shifts from −1.47 to +2.45 mm/s, so one outside that range may be further off."], "structure": {"cell": {"a": 2.951, "b": 3.821, "c": 8.625}, "sites": [["Ta", "2a", 0, 0, 0], ["Ir", "2a", 0, 0, 0.3494], ["Au", "2a", 0, 0, 0.6745]], "relaxed_in": "r²SCAN", "starting_structure": "a calculated one from the Alexandria database"}, "values": {"sites": {"Au": {"isomer_shift_mm_per_s": null, "quadrupole_splitting_mm_per_s": -1.08, "Vzz_1e21_V_per_m2": -10.1, "asymmetry": 0.01, "Vzz_axis": "along c (along its bonds to Ir and Ta)"}}}, "ground_state": {"method": "r²SCAN", "program": "dft", "energy_above_hull_meV_per_atom": 64, "magnetic_order": "none"}, "notes_on_the_results": {"notes": ["The parameters are for atoms at rest. Velocities are for the γ ray of 77.3 keV. The splitting has the sign of eQVzz, for the ground level's tabulated quadrupole moment Q of +547 mb (Stone, IAEA, INDC(NDS)-0833, 2021).", "At Au the isomer shift comes out as +3.19 mm/s.", "By Löwdin's projections in the DFT code, Au's d orbitals hold 9.51 electrons, and dxy + dx²−y² − (dxz + dyz)/2 − dz² is +0.04, with z along the axis of Vzz. These counts move charge from anions to cations, so they compare only between sites with like neighbours, and to about 0.03 electron. A positive imbalance makes Vzz more positive, but uneven p orbitals, which aren't counted, often outweigh it.", "The isomer shift is against a source in Pt, from the density at the nucleus by a straight line that is fitted to the measured shifts of 12 sites. It misses those by nearly a fifth of their range, so the shift isn't given as a value."]}, "run_times": {"this_property": ["r²SCAN single point with electric field gradients (3 atoms, 24,000 k-points): 2.1 min on 16 vCPUs (Intel Xeon).", "r²SCAN single point with electric field gradients on a coarser k-mesh as a check (3 atoms, 8,232 k-points): 71 s on 4 vCPUs (Intel Xeon).", "r²SCAN single point (3 atoms, 4,608 k-points): 34 s on 4 vCPUs (AMD EPYC).", "Together these used 41 vCPU-minutes."]}}